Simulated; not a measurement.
{"formula": "Nb2WMn", "space_group": "P4/mmm", "property": "electric field gradients and quadrupole couplings", "method": {"name": "r²SCAN", "program": "dft", "known_error": "In our tests on 74 crystals, none a known magnet or with a U, 83 quadrupole couplings lay typically 10% from the measured ones, but small ones can be far off, and in four salts with nearly degenerate d orbitals Fe's Mössbauer splittings were mostly 1.6 to 3 times too large."}, "notes": ["The gradients are for atoms at rest. Vzz is the tensor's principal value of largest size. A coupling is the size of eQVzz/h, for the isotope's tabulated quadrupole moment Q (Stone, IAEA, INDC(NDS)-0833, 2021).", "Spin–orbit coupling is left out, which can move the gradients at and beside W. In our tests it moved some heavy elements' by next to nothing, and Bi's in Bi₂Se₃ by over half.", "We haven't compared a gradient at W with measurement, so the known error doesn't cover it.", "The gradients are those of the magnetic state, whose order, uneven filling of the orbitals or slight distortion can give a site a gradient or an asymmetry that the structure's symmetry forbids. Where it makes a site's atoms differ, the largest is given. An NQR line leaves out the hyperfine field of that order, which would split it.", "The remaining notes are on the crystal's structure and ground state.", "r²SCAN can give a metal moments that are too large, or that the real one lacks, and can choose the wrong order."], "caution": "Some of these results are doubtful; see the notes after them.", "values": {"sites": {"Nb": {"Vzz_1e21_V_per_m2": -4.74, "asymmetry": 0.53, "Vzz_axis": "at right angles to c", "isotope": "93Nb", "quadrupole_coupling_size_MHz": 36.7, "highest_NQR_line_MHz": 5.97}, "W": {"Vzz_1e21_V_per_m2": -17.0, "asymmetry": 0.0}, "Mn": {"Vzz_1e21_V_per_m2": 1.8, "asymmetry": 0.0, "isotope": "55Mn", "quadrupole_coupling_size_MHz": 14.4, "highest_NQR_line_MHz": 4.31}}}, "structure": {"cell": {"a": 4.506, "c": 3.189}, "sites": [["Nb", "2e", 0, 0.5, 0.5], ["W", "1a", 0, 0, 0], ["Mn", "1c", 0.5, 0.5, 0]], "relaxed_in": "r²SCAN", "starting_structure": "a calculated one from the Alexandria database"}, "ground_state": {"method": "r²SCAN", "program": "dft", "energy_above_hull_meV_per_atom": 80, "magnetic_order": "antiferromagnetic"}, "notes_on_the_results": {"notes": ["At W and Mn, a coarser mesh of k-points may change the gradient by up to a quarter, or by 0.04 × 10²¹ V/m² where it is small."]}, "run_times": {"this_property": ["r²SCAN single point with electric field gradients, 6 runs (8 atoms, spin-polarised): from 18 s (1,372 k-points) to 95 s (2,916 k-points) on 16 vCPUs (Intel Xeon), summing to 4.8 min.", "r²SCAN single point (8 atoms, 640 k-points, spin-polarised): 2.6 min on 4 vCPUs (Intel Xeon).", "Together these used 86 vCPU-minutes."]}}